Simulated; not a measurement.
{"formula": "PdZn8", "space_group": "I4/mmm", "property": "optical response and colour of a metal", "method": {"name": "r²SCAN", "program": "dft", "known_error": "In our tests on 21 metals, its reflectance near 633 nm missed the measured one by 4 percentage points in the median, but by 19 to 28 in copper, TiN and AuAl₂, and in an earlier test by 38 in VN."}, "notes": ["The spectrum is that of independent particles, without local fields or spin–orbit coupling. The free electrons' damping isn't calculated, but taken as 0.1 eV. The transitions between bands are smeared by 0.1 eV, and their lifetimes, which would smooth peaks and dips, are left out.", "A reflectance is a flat surface's at normal incidence, and the colour is that of its mirror reflection in daylight. They and ε are means over polarisations. The film is free-standing and has that mean ε, and the sunlight is AM1.5G. The sphere is far smaller than the wavelength, and a value for a range is a mean over photon energy.", "The lowest plasmon is taken as the first energy at which ε₁ rises through zero with an ε₂ under 2, or under 5 if that zero is sharp. The strongest peak of energy loss can lie far higher. Over 8 eV ε₁ often grazes zero, so the plasmon can be many eV wide, and another zero could have counted. Its energy hasn't been tested against measurement."], "structure": {"cell": {"a": 8.159, "c": 3.757}, "sites": [["Pd", "2a", 0, 0, 0], ["Zn", "8h", 0.3322, 0.3322, 0], ["Zn", "8i", 0.3346, 0, 0]], "relaxed_in": "r²SCAN", "starting_structure": "a calculated one from the Open Quantum Materials Database"}, "values": {"unscreened_plasma_energy_of_free_electrons_eV": 7.96, "least_unscreened_plasma_energy_over_polarisations_eV": 7.49, "polarisation_of_plasmon_and_onset": "along c", "lowest_plasmon_eV": 12.3, "interband_onset_eV": null, "reflectance_percent": {"450 nm": 73, "550 nm": 76, "633 nm": 77, "650 nm": 78}, "permittivity_at_633_nm": {"ε1": -23, "ε2": 22}, "interband_ε2": {"0.5 eV": 46, "0.75 eV": 57, "1 eV": 57, "1.25 eV": 42, "1.5 eV": 34, "2 eV": 21, "3 eV": 9.4, "5 eV": 4.8}, "plasmonic_quality_−ε1/ε2_at_633_nm": 1.0, "colour_CIELAB": {"L*": 90, "a*": -1, "b*": 3, "C*": 3}, "sunlight_absorbed_by_an_opaque_piece_percent": 22, "daylight_through_a_10_nm_film_percent": 17, "width_of_hyperbolic_range_eV": 0.0, "absorption_of_a_small_sphere_in_water_um2_per_um3": {"400 to 700 nm": 12, "700 to 1350 nm": 2.2}, "mean_interband_ε2_from_800_to_2500_nm": 48}, "ground_state": {"method": "r²SCAN", "program": "dft", "energy_above_hull_meV_per_atom": 45, "magnetic_order": "none"}, "notes_on_the_results": {"notes": ["The free electrons' plasma energy is 7.96 eV (7.5 across c and 8.8 along c). The plasmon is given for light polarised along c, where the crystal conducts best. With the transitions between bands, the lowest plasmon lies at 12.30 eV, where that polarisation's ε₁ rises through zero and ε₂, with the free electrons' part, is 1.1.", "Up to 8 eV, the mean ε₂ of the transitions between bands has local peaks of 64 at 0.9 eV and 13 at 3.4 eV. For light polarised along c, the ε₂ of the transitions between bands is already over 1 at 0.3 eV, the lowest energy that is looked at, so no onset is given. A clear window, in which it stays under 1 just above the plasmon, is looked for only where the plasmon lies under 5 eV.", "Between 0.5 and 5 eV, a small sphere of it in water absorbs with its most prominent peak at 3.20 eV, where its cross-section for each volume is 30 μm² per μm³ and ε is −6.5 + 7.8i for the polarisation that absorbs most. By 5 eV that cross-section has risen further, to 80. The sphere's plasmon needs ε₁ near −3.5 and a small ε₂."]}, "run_times": {"this_property": ["r²SCAN single point with independent-particle optics (9 atoms, 648 k-points, 103 bands, k·p interpolation between the k-points): 93 s on 4 vCPUs (AMD EPYC)."]}}